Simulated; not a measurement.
{"series": "Core levels after a step on amorphous SiO₂ with 4.1 OH per nm²: a precursor of Si binds at O–H and loses OEt as EtOH", "what_changes": "the rest of the precursor", "about": "These values are gathered from the members' own records, and the series may have further members that aren't given here. A pair of members is compared in the methods that have both. The methods disagree on it if two put it in opposite orders, each by more than any stated margin, and it's otherwise too close to tell if one is within that margin. Signs are counted likewise. A percentage is null where the mean size is within the margin. Agreement between methods doesn't show that they're right.", "quantities": [{"quantity": "Si 2p3/2 binding energy from the clean face's vacuum level, in eV", "methods_and_checks": ["Plane-wave PAW DFT in VASP 6.6.1, as the difference of total energies with and without a core hole, corrected on a surface for the hole's periodic images. Each functional takes the same structure, which r²SCAN+rVV10 in our DFT code relaxed, mostly from a learned potential's proposal. Each element's binding energies are tied to one measured line, so the functionals' agreement on their size shows little, and it's their changes between members that test them. The runs have a frozen core, and on our test molecules r²SCAN's 2p shifts of Al, Si, P and S were on average 6 to 7% larger than all-electron PySCF's, by up to 0.6 eV, and some metals' were off by as large a share or more. A small shift whose initial- and final-state parts nearly cancel can be off by a larger one. A member with unlike atoms of an element gives the sort that its note names. Unless the quantity names an element, that atom can be of another element from one member to the next, as the one that binds comes first. Outside metals each face has its own zero, its vacuum level, so a change of binding energy between faces includes that of their potentials, and spectra wouldn't show it as it stands. Members can differ in their site and coverage, and their own records have the known errors."], "members": [{"member": "Si(OEt)₄", "note": "2p3/2 of Si in C6H15O3Si, bonded to 3 O, and to O of the surface; its sort is unchecked against measurements", "r²SCAN": 108.06, "HSE06": 108.11, "PBEsol": 107.86}, {"member": "SiHMe(OEt)₂", "note": "2p3/2 of Si in C3H9OSi, bonded to H, O and C, and to O of the surface; its sort is unchecked against measurements", "r²SCAN": 107.51, "HSE06": 107.54, "PBEsol": 107.38}], "agreement": {"margin": 0.1, "all methods": {"on_each_member's_sign": {"agree": 2, "disagree": 0}, "on_each_pair's_order": {"agree": 1, "disagree": 0}}, "HSE06 against r²SCAN": {"on_each_member's_sign": {"agree": 2, "disagree": 0}, "on_each_pair's_order": {"agree": 1, "disagree": 0}, "mean_difference": 0.04, "mean_absolute_difference_as_percent_of_the_mean_size": 0.0, "mean_absolute_difference_in_changes_between_members_as_percent_of_their_mean_size": 3.6}, "PBEsol against r²SCAN": {"on_each_member's_sign": {"agree": 2, "disagree": 0}, "on_each_pair's_order": {"agree": 1, "disagree": 0}, "mean_difference": -0.165, "mean_absolute_difference_as_percent_of_the_mean_size": 0.2, "mean_absolute_difference_in_changes_between_members_as_percent_of_their_mean_size": 12.7}}}, {"quantity": "O 1s binding energy from the clean face's vacuum level, in eV", "methods_and_checks": ["Plane-wave PAW DFT in VASP 6.6.1, as the difference of total energies with and without a core hole, corrected on a surface for the hole's periodic images. Each functional takes the same structure, which r²SCAN+rVV10 in our DFT code relaxed, mostly from a learned potential's proposal. Each element's binding energies are tied to one measured line, so the functionals' agreement on their size shows little, and it's their changes between members that test them. The runs have a frozen core, and on our test molecules r²SCAN's 2p shifts of Al, Si, P and S were on average 6 to 7% larger than all-electron PySCF's, by up to 0.6 eV, and some metals' were off by as large a share or more. A small shift whose initial- and final-state parts nearly cancel can be off by a larger one. A member with unlike atoms of an element gives the sort that its note names. Unless the quantity names an element, that atom can be of another element from one member to the next, as the one that binds comes first. Outside metals each face has its own zero, its vacuum level, so a change of binding energy between faces includes that of their potentials, and spectra wouldn't show it as it stands. Members can differ in their site and coverage, and their own records have the known errors."], "members": [{"member": "Si(OEt)₄", "note": "1s of O in C6H15O3Si, bonded to C and Si; the mean of 2 at 537.75 and 1 at 538.16 in r²SCAN; its sort is unchecked against measurements", "r²SCAN": 537.89, "HSE06": 537.87, "PBEsol": 537.95}, {"member": "SiHMe(OEt)₂", "note": "1s of O in C3H9OSi, bonded to C and Si; its sort is unchecked against measurements", "r²SCAN": 538.1, "HSE06": 538.08, "PBEsol": 538.17}], "agreement": {"margin": 0.1, "all methods": {"on_each_member's_sign": {"agree": 2, "disagree": 0}, "on_each_pair's_order": {"agree": 1, "disagree": 0}}, "HSE06 against r²SCAN": {"on_each_member's_sign": {"agree": 2, "disagree": 0}, "on_each_pair's_order": {"agree": 1, "disagree": 0}, "mean_difference": -0.02, "mean_absolute_difference_as_percent_of_the_mean_size": 0.0, "mean_absolute_difference_in_changes_between_members_as_percent_of_their_mean_size": 0.0}, "PBEsol against r²SCAN": {"on_each_member's_sign": {"agree": 2, "disagree": 0}, "on_each_pair's_order": {"agree": 1, "disagree": 0}, "mean_difference": 0.065, "mean_absolute_difference_as_percent_of_the_mean_size": 0.0, "mean_absolute_difference_in_changes_between_members_as_percent_of_their_mean_size": 4.8}}}, {"quantity": "C 1s binding energy from the clean face's vacuum level, in eV", "methods_and_checks": ["Plane-wave PAW DFT in VASP 6.6.1, as the difference of total energies with and without a core hole, corrected on a surface for the hole's periodic images. Each functional takes the same structure, which r²SCAN+rVV10 in our DFT code relaxed, mostly from a learned potential's proposal. Each element's binding energies are tied to one measured line, so the functionals' agreement on their size shows little, and it's their changes between members that test them. The runs have a frozen core, and on our test molecules r²SCAN's 2p shifts of Al, Si, P and S were on average 6 to 7% larger than all-electron PySCF's, by up to 0.6 eV, and some metals' were off by as large a share or more. A small shift whose initial- and final-state parts nearly cancel can be off by a larger one. A member with unlike atoms of an element gives the sort that its note names. Unless the quantity names an element, that atom can be of another element from one member to the next, as the one that binds comes first. Outside metals each face has its own zero, its vacuum level, so a change of binding energy between faces includes that of their potentials, and spectra wouldn't show it as it stands. Members can differ in their site and coverage, and their own records have the known errors."], "members": [{"member": "Si(OEt)₄", "note": "1s of C in C6H15O3Si, bonded to 2 H, O and C; its sort is unchecked against measurements", "r²SCAN": 292.04, "HSE06": 292.09, "PBEsol": 291.98}, {"member": "SiHMe(OEt)₂", "note": "1s of C in C3H9OSi, bonded to 2 H, O and C; its sort is unchecked against measurements", "r²SCAN": 292.14, "HSE06": 292.18, "PBEsol": 292.07}], "agreement": {"margin": 0.1, "all methods": {"on_each_member's_sign": {"agree": 2, "disagree": 0}, "on_each_pair's_order": {"agree": 0, "disagree": 0, "too_close_to_tell": 1}}, "HSE06 against r²SCAN": {"on_each_member's_sign": {"agree": 2, "disagree": 0}, "on_each_pair's_order": {"agree": 0, "disagree": 0, "too_close_to_tell": 1}, "mean_difference": 0.045, "mean_absolute_difference_as_percent_of_the_mean_size": 0.0, "mean_absolute_difference_in_changes_between_members_as_percent_of_their_mean_size": null}, "PBEsol against r²SCAN": {"on_each_member's_sign": {"agree": 2, "disagree": 0}, "on_each_pair's_order": {"agree": 0, "disagree": 0, "too_close_to_tell": 1}, "mean_difference": -0.065, "mean_absolute_difference_as_percent_of_the_mean_size": 0.0, "mean_absolute_difference_in_changes_between_members_as_percent_of_their_mean_size": null}}}, {"quantity": "shift from the substrate's own line, of a surface atom that the species has changed, in eV", "methods_and_checks": ["Plane-wave PAW DFT in VASP 6.6.1, as the difference of total energies with and without a core hole, corrected on a surface for the hole's periodic images. Each functional takes the same structure, which r²SCAN+rVV10 in our DFT code relaxed, mostly from a learned potential's proposal. Each element's binding energies are tied to one measured line, so the functionals' agreement on their size shows little, and it's their changes between members that test them. The runs have a frozen core, and on our test molecules r²SCAN's 2p shifts of Al, Si, P and S were on average 6 to 7% larger than all-electron PySCF's, by up to 0.6 eV, and some metals' were off by as large a share or more. A small shift whose initial- and final-state parts nearly cancel can be off by a larger one. A member with unlike atoms of an element gives the sort that its note names. Unless the quantity names an element, that atom can be of another element from one member to the next, as the one that binds comes first. Outside metals each face has its own zero, its vacuum level, so a change of binding energy between faces includes that of their potentials, and spectra wouldn't show it as it stands. Members can differ in their site and coverage, and their own records have the known errors."], "members": [{"member": "Si(OEt)₄", "note": "1s of surface O bonded to Si, and to Si of the species; its sort is unchecked against measurements", "r²SCAN": -0.27, "HSE06": -0.26, "PBEsol": -0.24}, {"member": "SiHMe(OEt)₂", "note": "1s of surface O bonded to Si, and to Si of the species; its sort is unchecked against measurements", "r²SCAN": -0.27, "HSE06": -0.28, "PBEsol": -0.24}], "agreement": {"margin": 0.1, "all methods": {"on_each_member's_sign": {"agree": 2, "disagree": 0}, "on_each_pair's_order": {"agree": 0, "disagree": 0, "too_close_to_tell": 1}}, "HSE06 against r²SCAN": {"on_each_member's_sign": {"agree": 2, "disagree": 0}, "on_each_pair's_order": {"agree": 0, "disagree": 0, "too_close_to_tell": 1}, "mean_difference": 0.0, "mean_absolute_difference_as_percent_of_the_mean_size": 3.7, "mean_absolute_difference_in_changes_between_members_as_percent_of_their_mean_size": null}, "PBEsol against r²SCAN": {"on_each_member's_sign": {"agree": 2, "disagree": 0}, "on_each_pair's_order": {"agree": 0, "disagree": 0, "too_close_to_tell": 1}, "mean_difference": 0.03, "mean_absolute_difference_as_percent_of_the_mean_size": 11.1, "mean_absolute_difference_in_changes_between_members_as_percent_of_their_mean_size": null}}}]}